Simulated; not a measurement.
{"formula": "Ni9Ge2S2", "space_group": "I-4m2", "property": "orbital make-up of the electronic states", "method": {"name": "r²SCAN, with Löwdin's projections of the states", "program": "our DFT code", "known_error": "In our tests on 61 crystals, our DFT code and VASP agreed within 0.05 eV on a centre and 1 point on a share nine times in ten, but another choice of orbitals often changes a share by 10 to 60% of itself, and typically moves a centre by 0.1 eV, or by 0.3 for an early metal's d and 0.7 for a metal's p."}, "notes": ["Our DFT code projects the states on free atoms' orbitals, made orthogonal by Löwdin's method, and our own script averages over energy, so counts and shares are approximate.", "A shell's centre is the mean energy of the middle 80% of its filled states, over all its element's atoms, and its marks are the means around their 10% and 90% points. Its count includes its share of the bonds, so a formally empty shell has one too.", "Energies are from the Fermi level, and states are counted down to −12 eV, or −17 for Ge 4s, Ge 4p and S 3p. A shell may have gaps between its marks, so its centre is a mean and needn't be a level. Weight in a distant band can pull a mark far out, and the centre too.", "Densities of states are of both spins, and are converged to about 5%, except beside narrow peaks and in dips. Those at the Fermi level are averaged over about 0.1 eV, so beside a steep edge they take in its tail.", "The rest of the states lies in shells that aren't named, such as most elements' outer s, or in no orbital, as between the atoms. Most metals' empty p shells aren't projected on, so their neighbours' counts and shares take in part of that weight."], "values": {"filled_shells": {"Ni 3d": {"electrons_per_atom": 8.9, "centre_eV": -2.15, "lower_mark_eV": -4.3, "upper_mark_eV": -0.8}, "Ge 4s": {"electrons_per_atom": 1.5, "centre_eV": -10.1, "lower_mark_eV": -11.8, "upper_mark_eV": -4.0}, "Ge 4p": {"electrons_per_atom": 3.1, "centre_eV": -5.06, "lower_mark_eV": -7.5, "upper_mark_eV": -2.5}, "S 3p": {"electrons_per_atom": 4.6, "centre_eV": -6.04, "lower_mark_eV": -7.7, "upper_mark_eV": -2.1}}, "states_at_the_fermi_level_per_eV_per_atom": 0.55, "mean_states_per_eV_per_atom_in_ranges_from_the_fermi_level": {"−1.5 to 0 eV": 1.46, "−0.3 to 0 eV": 0.55, "0 to 0.3 eV": 0.49, "0 to 1.5 eV": 0.47}, "shares_at_the_fermi_level_percent": {"Ni 3d": 77, "S 3p": 14, "Ge 4p": 5, "Ge 4s": 1, "the rest": 4}, "states_at_the_fermi_level_per_eV_per_atom_of_its_element": {"Ni 3d": 0.61, "Ge 4s": 0.022, "Ge 4p": 0.17, "S 3p": 0.48}}, "structure": {"cell": {"a": 3.562, "c": 24.475}, "sites": [["Ni", "2a", 0, 0, 0], ["Ni", "4e", 0, 0, 0.1075], ["Ni", "4e", 0, 0, 0.2501], ["Ni", "4e", 0, 0, 0.3942], ["Ni", "4f", 0, 0.5, 0.1796], ["Ge", "4f", 0, 0.5, 0.6776], ["S", "4f", 0, 0.5, 0.0524]], "relaxed_in": "r²SCAN", "starting_structure": "a calculated one, made by putting other elements into a structure from the Materials Project or the Crystallography Open Database and relaxing it with the learned potential PET-OMat"}, "ground_state": {"method": "r²SCAN", "program": "our DFT code", "energy_above_hull_meV_per_atom": 15, "magnetic_order": "none"}, "notes_on_the_results": {"notes": ["Within 1.5 eV of the Fermi level the density of states, per eV and atom and averaged over about 0.1 eV, is highest (3.10) at −1.35 eV. It stays above half of that from −2.03 to −0.93 eV, which reaches beyond those 1.5 eV. Within 1.5 eV of the Fermi level it is lowest (0.28) at the upper end of that range."]}, "run_times": {"this_property": ["Our DFT code, r²SCAN single point with density of states (13 atoms, 10×10×10 k-mesh, 19×19×19 k-mesh for the density of states): 2.0 min on 16 vCPUs (AMD EPYC)."]}}